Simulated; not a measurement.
{"formula": "V2MoO8", "space_group": "Cmm2", "property": "thermal expansion", "method": {"name": "harmonic phonons by finite displacements in r²SCAN+rVV10", "program": "Our DFT code for the forces and phonopy 4.13 for the interpolation, with our own scripts for the force constants and sums", "known_error": "In our tests of r²SCAN, 11 of 136 crystals with a measured structure had an imaginary mode, and in 7 crystals whose lowest mode was at 20i to 73i cm⁻¹, VASP's lay within 9 cm⁻¹ of it."}, "notes": ["Wavevectors q are in the reciprocal axes of the conventional cell.", "The remaining notes are on the crystal's structure and ground state.", "A real form can lie above another if it is made at high pressure or temperature. DFT can also misrank two forms, as r²SCAN puts rutile above anatase, and hcp Co above bcc.", "The gap in r²SCAN+rVV10 is typically 20 to 30% too narrow, by our tests."], "caution": "Some of these results are doubtful; see the notes after them.", "values": {"mean_linear_expansion_at_300_K_1e-6_per_K": null}, "structure": {"cell": {"a": 3.641, "b": 19.144, "c": 4.062}, "sites": [["V", "4e", 0, 0.1878, 0], ["Mo", "2a", 0, 0, 0.0238], ["O", "2a", 0, 0, 0.6062], ["O", "2b", 0, 0.5, 0.1215], ["O", "4e", 0, 0.0978, 0.0993], ["O", "4e", 0, 0.1869, 0.6101], ["O", "4e", 0, 0.291, 0.0839]], "relaxed_in": "r²SCAN+rVV10", "starting_structure": "a calculated one from the Materials Project"}, "ground_state": {"method": "r²SCAN+rVV10", "program": "our DFT code", "energy_above_hull_meV_per_atom": 48, "magnetic_order": "none"}, "notes_on_the_results": {"notes": ["No expansion was calculated, since the quasi-harmonic approximation needs every phonon to be real.", "There are imaginary modes at 5 of the 6 wavevectors that were calculated. The lowest calculated mode is 144i cm⁻¹ at q = (0, 0, 1/2). It has 59% of its kinetic energy on Mo and 39% on O, and moves the atoms mostly along a. O moves furthest. So the crystal would distort at 0 K, unless zero-point motion prevents it. Heat can make such a structure stable, which harmonic phonons can't show.", "The remaining notes are on the crystal's structure and ground state.", "Another structure of this formula, one from the Materials Project in space group Cm, lies 17 meV per atom below the crystal."]}, "run_times": {"this_property": ["Our DFT code, r²SCAN+rVV10 single point (11 atoms, 160 k-points): 13 s on 4 vCPUs (AMD EPYC).", "Our DFT code, r²SCAN+rVV10 single point, 91 runs: from 6 s (11 atoms, 160 k-points) to 20 s (22 atoms, 80 k-points) on 16 vCPUs (AMD EPYC), summing to 18 min.", "Our DFT code, r²SCAN DFPT permittivity and Born charges with their ground state (11 atoms, 100 k-points, further k-points of its own for the field's response): 1.9 min on 4 vCPUs (Intel Xeon).", "phonopy, phonon spectrum and thermal properties from given force constants (11 atoms): 4 s on 4 vCPUs (Intel Xeon).", "phonopy, phonon density of states from given force constants (11 atoms): 3 s on 4 vCPUs (AMD EPYC).", "Together these used 5.0 vCPU-hours."]}}